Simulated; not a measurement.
{"property": "adsorption energy", "adsorbate": "Si2Cl6", "adsorbate_name": "hexachlorodisilane", "adsorbate_formula": "Cl6Si2", "surface": "bare hexagonal La₂O₃(0001)", "series": ["Adsorption of Si2Cl6 on bare oxides, changing the oxide"], "definition": "The energy of the slab with one adsorbate, less those of the relaxed clean slab and the free adsorbate, so that a negative one means binding. It has no zero-point, thermal or spin–orbit term.", "method": "Plane-wave PAW DFT, with a dipole correction and Gaussian smearing of 0.01 eV, extrapolated to none. r²SCAN+rVV10 relaxed the slabs at a cutoff of 570 eV with the Γ point. rev-vdW-DF2, RPBE-D3, HSE06-D3 and ωB97M-V are self-consistent single points on those structures, at 510 eV (570 for ωB97M-V). D3 is the dftd3 library's, with zero damping for RPBE and Becke–Johnson damping for HSE06. The free adsorbate is in a box, at Γ. The DFT code's cutoffs are the middle of a smooth edge, and its single points have its search for lower electronic states. The slab's runs have no spin, and that with the adsorbate was tested for a magnetic state.", "slab": "The slab was cut from the bulk crystal, with 2 layers of five planes, of which the lowest is held. Its back is bare and relaxed. Its cell has 54 O and 36 La, and one adsorbate on one side, which is 0.83 per nm².", "search": "The learned potential PET-MAD with D3 and another learned potential proposed poses from 240 starts and 48 further moves. DFT took a few steps in 13 trials, and went on to relax 5. The search was for the whole molecule, and didn't look for its reactions, whose products may lie much lower. Starts were put in contact, so a barrier may lie between the gas and a structure here.", "known_errors": "Against 25 measured energies of small molecules on bare MgO, TiO₂ and ZnO, r²SCAN+rVV10 passed our check. It missed them by 0.12 eV on average (20% of their mean), always binding too strongly, and changes between like cases by 0.08 eV (23%). The other methods' errors in the energies were 9% in rev-vdW-DF2, 17% in RPBE-D3, 24% in HSE06-D3 and 19% in ωB97M-V. None of those adsorbates had Cl or Si, so this case counts as unchecked. In 76 adsorptions of molecules on silicon and, less often, its oxide and nitride, mostly weak ones, the mean differences from our values corrected to CCSD(T) were 8% (0.05 eV) for r²SCAN+rVV10, 10% for rev-vdW-DF2, 12% for ωB97M-V, 15% for RPBE-D3 and 17% for HSE06-D3. In 70 random cases, two searches that were at least as thorough as this one differed by over 0.05 eV in five (by up to 1.2 eV, or about 50%), and in a sixth only one of them found a minimum with the molecule whole. So a lower structure is missed in a few per cent or more. In 25 cases, 1.3 to 2 times the area moved the energy by 0.02 eV on average (1%), and 0.19 at most. In 27 cases on nine crystalline faces, a slab half as thick again moved it by 0.01 eV on average (1%) and 0.08 at most, but on rutile TiO₂(110) the thickness moved it by up to 0.3 eV (12%).", "adsorption_energy_eV": {"r²SCAN+rVV10": -2.15, "rev-vdW-DF2": -1.81, "RPBE-D3": -1.51, "HSE06-D3": -2.63, "ωB97M-V": -2.19}, "agreement": "The 5 functionals agree on the sign. They span 1.12 eV, or 52% of r²SCAN+rVV10's value.", "lower_product_from_another_start": {"about": "So in r²SCAN+rVV10 the whole adsorbate is at best metastable. The barrier to this wasn't calculated and may be high, and other products may lie lower.", "binding": "It is split into Cl4Si2 (bonded to the surface's La and O) and 2 × Cl (bonded to the surface's La). Within the adsorbate 2 Si–Cl bonds opened. Within the slab 2 La–O bonds formed.", "energy_from_the_same_zero_eV": {"r²SCAN+rVV10": -4.63, "rev-vdW-DF2": -4.01, "RPBE-D3": -3.83, "HSE06-D3": -5.32, "ωB97M-V": -4.75}}, "log10_of_the_desorption_rate_per_s": {"about": "Only an estimate, which takes the binding energy for the barrier. Its prefactor of 1e16 per second is assumed, and could be off by two or three powers of ten. Each 0.1 eV of error in the energy is about another, and r²SCAN+rVV10 mostly binds too strongly, so the true rate is probably higher, and may lie outside the range. A reaction may come first.", "150 °C": {"r²SCAN+rVV10": -10, "range_over_the_functionals": [-15, -2]}, "300 °C": {"r²SCAN+rVV10": -3, "range_over_the_functionals": [-7, 3]}}, "in_r²SCAN+rVV10": {"geometry": {"about": "A bond here is a distance within 0.4 Å of the sum of two covalent radii, or 0.3 Å with H.", "binding": "3 of its Cl are each bonded to 1 La of the surface; 1 of its Si is bonded to 1 O of the surface.", "bonds_to_the_surface": {"adsorbate Cl (which had bonds to 1 Si) to surface La (which had bonds to 6 O)": {"ang": [2.95, 2.96, 2.96], "bond_index_ICOBI": [0.34, 0.34, 0.34]}, "adsorbate Si (which had bonds to 3 Cl and 1 Si) to surface O (which had bonds to 3 La)": {"ang": [1.66], "bond_index_ICOBI": [0.76]}}, "height_of_its_lowest_Si_over_the_outermost_O_ang": 2.28, "its_most_changed_bonds_free_and_adsorbed_ang": {"Si–Cl": [[2.033, 2.216], [2.033, 2.216], [2.034, 2.216], [2.033, 2.049]], "Si–Si": [[2.327, 2.367]]}, "largest_move_in_the_slab_but_for_H_ang": {"O": 0.59}, "shortest_distance_to_its_periodic_images_ang": 7.95}, "parts_of_the_energy_eV": {"straining_the_slab": 1.1, "straining_the_adsorbate": 2.67, "joining_the_two_in_those_shapes": -5.92}, "rVV10's_term_within_the_whole_eV": -0.52, "bader_charges_e": {"net_on_the_adsorbate's_atoms": 0.0, "at_its_closest_bonds_before_and_after": {"adsorbate Cl (which had bonds to 1 Si)": [-0.76, -0.76], "surface La (which had bonds to 6 O)": [2.09, 2.1], "adsorbate Si (which had bonds to 3 Cl and 1 Si)": [2.27, 2.43], "surface O (which had bonds to 3 La)": [-1.38, -1.58]}}, "dipole_of_the_free_adsorbate_debye": 0.0, "shift_of_the_vacuum_level_on_adsorption_eV": 1.6, "structure": {"about": "In Å, from the slab's nearest atom, with z along the outward normal.", "cell_ang": [[11.786, 0.0, 0.0], [-5.893, 10.207, 0.0], [0.0, 0.0, 31.0]], "adsorbate": ["Si 0.00 0.00 1.66", "Cl -1.66 0.95 4.77", "Si 0.00 -0.01 4.03", "Cl -0.01 -1.92 4.77", "Cl 1.65 0.95 4.78", "Cl -1.92 -1.11 1.77", "Cl 0.00 2.21 1.77", "Cl 1.92 -1.11 1.77"], "nearest_atoms_of_the_slab": ["O 0.00 0.00 0.00", "La -2.01 -1.16 -1.18", "La 2.01 -1.16 -1.18", "La 0.00 2.33 -1.18", "O -1.97 -3.44 -0.74", "O -3.96 0.02 -0.74", "O 3.97 0.02 -0.74", "O 1.97 -3.44 -0.74", "O -1.99 3.43 -0.74", "O 2.00 3.43 -0.74"]}}, "orbital_levels_from_the_vacuum_eV": {"about": "A thin slab's edges differ from a thick crystal's, and may be those of either face. An empty level within 1.2 eV of the vacuum is left out.", "r²SCAN+rVV10": {"clean_slab_over_the_whole_zone": {"highest_filled": -5.74, "lowest_empty": -1.34}, "free_adsorbate": {"highest_filled": -7.79, "lowest_empty": -1.72}, "clean_slab_on_the_mesh": {"highest_filled": -5.81, "lowest_empty": -1.34}, "with_the_adsorbate_on_the_mesh": {"highest_filled": -7.07, "lowest_empty": -2.98, "shares_of_those_on_the_adsorbate": [0.9, 0.1]}}, "HSE06": {"clean_slab_over_the_whole_zone": {"highest_filled": -6.36}, "free_adsorbate": {"highest_filled": -8.34, "lowest_empty": -1.53}, "clean_slab_on_the_mesh": {"highest_filled": -6.44}, "with_the_adsorbate_on_the_mesh": {"highest_filled": -7.54, "lowest_empty": -2.66, "shares_of_those_on_the_adsorbate": [0.93, 0.07]}}}, "runs_below": "They are those on the slab with its adsorbate, and any that ran out of memory. The references' had like inputs, and are left out with their warnings. The first steps were stopped after six on purpose, which the DFT code can call a failure.", "run_times": ["relaxations with a learned potential, and not DFT (98 atoms): 21 s on one shared H100.", "search for poses with the learned potential PET-MAD-S 1.6.0 and D3 (98 atoms): 993 s on 16 vCPUs (AMD EPYC).", "r²SCAN+rVV10 first steps from several poses in the DFT code, 4 runs (98 atoms): 136 to 360 s each on 8 vCPUs (AMD EPYC).", "r²SCAN+rVV10 relaxation, 4 runs (98 atoms): 145 to 672 s each on 8 vCPUs (AMD EPYC, Intel Xeon).", "r²SCAN+rVV10 single point, 2 runs (98 atoms): 129 to 298 s each on 8 vCPUs (AMD EPYC).", "rev-vdW-DF2 and RPBE single points, 2 runs (98 atoms): 56 to 67 s each on 8 vCPUs (AMD EPYC).", "HSE06 single point, 2 runs (98 atoms): 596 to 601 s each on 8 vCPUs (Intel Xeon).", "ωB97M-V single point, 2 runs (98 atoms): 1,684 to 4,188 s each on 8 vCPUs (Intel Xeon)."]}